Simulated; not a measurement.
{"film": "RuSi", "face": "CsCl-type RuSi(110)", "precursor": "RuCp2", "co_reactants": ["SiH3CH3"], "abbreviations": {"CpH": "cyclopentadiene, C5H6", "Cp": "cyclopentadienyl, C5H5"}, "about": "A calculated cycle of thermal atomic layer deposition (ALD), in growth on one face of the film itself, so it says nothing of nucleation on another material. Its values are calculated, and use a measurement only where they say so. The precursor and the process may never have been tried, and volatility wasn't calculated. * marks an adsorbed species, (g) a gas and (s) a solid. Formulas show which atoms are joined, and no multiple bonds.", "caveat": "In rev-vdW-DF2's tests of this slab with Cl, CO and an adatom, a finer k-mesh than the energies' moved an energy of adsorption by up to 0.03 eV (1.5%), a wider cell (where the site was the same) by 0.02 eV (1.1%), and more held layers by 0.04 eV (2.2%), where the percentages are of those energies' mean size. The film is taken to be this form of the crystal, though it may grow in another, or be amorphous.", "series": ["Thermal ALD on CsCl-type RuSi(110) with SiH3CH3, in which the metal's precursor changes", "Thermal ALD on CsCl-type RuSi(110) from RuCp2, in which the co-reactant changes", "Thermal ALD from RuCp2 and SiH3CH3, in which the film or its face changes"], "conditions": "RuCp2 at 10 Pa for 2 s, then SiH3CH3 at 100 Pa for 10 s, each followed by 5 s in vacuum.", "method": {"slab": "The slab was cut from the crystal at rev-vdW-DF2's lattice (a = 2.931 Å), and is 6.3 Å thick, with its lowest 50% of atoms held and Ru and Si outermost. In rev-vdW-DF2 it had the lowest surface energy of 8 endings of 5 low-index faces that aren't polar, each in its smallest cell, at chemical potentials midway between those of the film's equilibria with its two neighbouring solids.", "dft": "Plane-wave PAW DFT in our DFT code. Each adsorbed fragment and each step was calculated alone on a slab about 11 to 14 Å wide. Learned potentials proposed poses and paths, and rev-vdW-DF2 gave the structures and the adsorbates' harmonic vibrations. r²SCAN+rVV10, optB88-vdW and RPBE are single points on those. optB88-vdW is close kin to rev-vdW-DF2, so their agreement shows little. RPBE has no dispersion, and can leave a molecule unbound on those structures, which acts as a false barrier to its landing, so its kinetics means little for bulky precursors.", "network": "The steps were listed by rule: the loss of each ligand, the scissions of small fragments, chosen transfers of H and of ligands, and the ways to volatile products. A step outside that list may be faster. A metal complex or silane that any of our cycles doses is taken only in the pose in which it lands, even where a step makes it on the face. Some have a form that is lower by 0.2 to about 2 eV, so such a step can be far too slow. A larger ligand breaks down only by the one or two routes that a rough search with the learned potential PET-MAD found easiest, and takes H in one order. That choice matters: for one Ru precursor, adding other cycles' carbon fragments cut the growth 7 to 600 times, and the precursor's own deposition thousands of times.", "rates": "Harmonic transition-state theory, on the adsorbates' own modes less a saddle's lowest, with those under 50 cm⁻¹ raised to that, and ideal gases with their full entropy. There's no tunnelling, and equivalent paths count once. Diffusion and a molecule's landing in its adsorbed state are assumed to have no barrier. An atom joins or leaves a solid, with no barrier, as a bare adatom. On a flat face a lone one usually lies well above the solid, so the last ligand may leave more easily at a real step or island. A metal atom can also do so with one of the face's O, as at a kink, and in a further run with one halogen. Either can give etching, which may or may not be real. Where DFT's layers of a compound film's own elements, or of Al or Zn, gather into islands, atoms also pass straight between those and the solids, which can speed etching as well as growth, though a step's values are a lone adatom's. Other atoms first have to leave theirs.", "simulation": "Our own mean-field rate equations, with 15 sites a nm² and nothing fitted to measurements, ran from the clean face for up to 100 cycles. Residues can go on building up for thousands, so even a growth that isn't marked as still changing may later fall, or stop. By-products never return, one with a metal, Si or B but no C or H leaves no faster than its vapour pressure in that functional allows (where it isn't also a reactant, and the calculated solids and 100 Pa of O2 can make it up; RPBE's is often many powers of ten above the others', and can give false etching), and the face keeps its structure. In a cycle, residues stay on top and block the face, and a solid that their chemical potentials favour is only noted. The precursor was also run by itself, on the steps that all its cycles on this face share, and once more with its metal's carbides, nitrides, oxides and phosphides free to grow and one atomic layer of the film within reach. Any carbon of its own can also become graphite, with no barrier, in a third such run, and in no other. In those three its own O, and its N except on a nitride, are crowded as its other fragments are. No other solid has a surface of its own, so the model can miss the growth of an oxide that ends a real window. The cycles ended sooner only where they repeated exactly, or were very slow to integrate. Any others are marked as still changing if their deposit varied by over 5% plus 0.005 atoms a nm² in the last 30, unless they swing. A swing's mean can depend on the time steps. The metal and each calculated compound of the film's two elements can grow, with no barrier to nucleation or to mixing, though a bare metal atom reaches a compound only through its pure solid, and one atomic layer of the earlier film can react in each cycle, or in the whole of a reactant's run by itself. Many windows rest on that depth. Si or B that nothing takes up stays adsorbed, so its dose limits itself by assumption. Bare foreign adatoms that are under 1e-20 a site name no solid, unless the face also holds islands of them, or bare carbon chains.", "crowding": "A fragment's binding weakens as in DFT's layers of it, or of one with the same two or more atoms other than H, and steeply beyond the densest, which a small cell can make too sharp for a large ligand. Any other, and NH3, is raised by the layer's spreading pressure times its van der Waals footprint, and if it's volatile by at most its binding. Any attraction in DFT's layers is left out, unless single atoms gather into islands. A gas with a calculated vapour pressure counts as volatile above 1e-4 Pa, a sharp switch that can itself start or stop the growth. Only this cycle's own layers lend their curves, so another cycle on this face may crowd the same fragment differently. A molecule that may lie on top of the layer takes almost no room, so one that evaporates slowly can pile up past a layer. A metal complex's saddle is raised as its reactants are, and any other by the mean of its two sides. There are no hydrogen bonds between unlike species, so NH3 and H2O are hindered too much. In 5678 of our rev-vdW-DF2 calculations of a fragment or a saddle in a layer of another, made after this rule was chosen, the mean rise was 0.52 eV, and 0.80 eV by this rule, whose mean error was 0.50 eV (77% of the rises' mean size). 40% of those layers were of O, CO, Cl or F, and 75% on pure metals. A full layer can jam, since a step's products need their whole size in it, which can give a false lack of growth. Growth can be very sensitive to those sizes: making one residue 7% smaller cut one cycle's a hundredfold, and giving fragments that differ only in H their own sizes, in place of one, moved some onsets by over 200 K, in several functionals alike. The model also assumes that H crowds only H, that bare metal atoms crowd only each other, that a co-reactant's own O, N, halogen, Si, B, Al or Zn species crowd only each other (but for O beside a halide or oxide precursor), and that all the rest crowd each other. In DFT's layers those groups do crowd each other. The assumption stands in for a real layer's defects and for reactions on top of it, so the groups' amounts can add up to more than a real face holds. One further run has a single group. Where a layer was calculated in two cells, and its lone fragment binds more strongly in the wider one than in the narrower, that gain is left out, as is any smaller repulsion."}, "checks_against_measurements": ["This model missed our pass mark against published processes (70% of each outcome right, and temperatures within 50 K, better than guessing their median and 75% in order). So did an earlier version, whose cases guided its changes. It ran at its own doses, on flat faces, and is fitted to no case, but wasn't built blind to any. Growth counted, self-limited or not, at any temperature that the paper tried, unless one foreign solid stayed favoured. The figures are rev-vdW-DF2's. Its new cases are too few for a pass. Of 6 processes that grew the metal, it grew it in 3, but all of those are just old cases with one more dose. In 6 that grew an oxide or a nitride, it grew no metal, but nothing else either. For 7 precursors, its temperatures of decomposition were a mean 219 K from the published ones (42% of the absolute temperature; +162 K with its sign), or 120 K (23%; +40 K) if their carbon can become graphite, against 85 K for guessing their median. Many of the published ones are only upper bounds, and one is disputed. On the old cases, which are no test of the changes, it grew the metal in 19 of the 24 that did (RPBE in 4, and rev-vdW-DF2 in 2 if every adsorbate crowds every other), and wrongly in 3 of the 11 that didn't. It was off by 78 K (16%; +58 K) in 18 lowest reported temperatures of growth, against 47 K for guessing, and by 267 K (50%; +255 K) in 8 of decomposition, or 126 K (24%; +37 K) with graphite, against 86 K. Temperatures outside 50 to 650 °C count as those ends, and without graphite 9 of the 15 precursors didn't decompose below 650 °C. Most of the processes that grew the metal burn the ligands of Ru, Rh or Ir, and none confirms the model's growth from a chloride, or of a silicide or an aluminide.", "Against the tabulated enthalpies of 26 whole reactions of 12 precursors (halides, carbonyls and RuO₄), for each molecule of precursor, the mean absolute error was 1.57 eV (47% of the mean size) in rev-vdW-DF2, 1.59 (47%) in r²SCAN+rVV10, 1.94 (57%) in optB88-vdW and 1.76 (52%) in RPBE. Every one was too far uphill in every method, so the methods' spread doesn't show this error. VASP repeated three of them in all but RPBE, and was a further 0.05 to 0.36 eV uphill (2% to 13% of the error). In rev-vdW-DF2, 93 differences between them of over 0.3 eV (5.1 on average) were 15% off, and 95% had the right sign. So rev-vdW-DF2 missed our pass mark (0.5 eV and 15%). For 3 that burn two precursors' ligands, the mean absolute error was 5.53 eV (8.9% of the mean size) in rev-vdW-DF2, 4.46 (7.1%) in r²SCAN+rVV10, 5.67 (9.1%) in optB88-vdW and 4.88 (7.8%) in RPBE. So rev-vdW-DF2 missed our pass mark (the same).", "Against 15 barriers of small molecules on Ru, Rh, Ir and NiAl, derived from measurements (three are those of functionals that match molecular beams, one of them RPBE), the mean absolute error was 0.41 eV (46% of the mean size) in rev-vdW-DF2, 0.50 (55%) in r²SCAN+rVV10, 0.35 (39%) in optB88-vdW and 0.16 (18%) in RPBE. On average rev-vdW-DF2 put the 7 from the gas 0.56 eV (77%) too low, the 5 splittings on the surface 0.29 eV (31%) too low and the 3 recombinations 0.28 eV (22%) too high. In rev-vdW-DF2, 29 differences between them of over 0.2 eV (0.87 on average) were 58% off, and 86% had the right sign. So rev-vdW-DF2 missed our pass mark (0.2 eV and 25%, with differences under 50% off and 85% right in sign). RPBE met it. Trends between faces are barely tested. No measured case had a halogen, a precursor or a large ligand, or was on Mo or a silicide.", "Against 9 binding energies of H, O and small molecules on Ru, Rh and Ir, derived from measurements, the mean absolute error was 0.33 eV (29% of the mean size) in rev-vdW-DF2, 0.49 (43%) in r²SCAN+rVV10, 0.33 (29%) in optB88-vdW and 0.29 (25%) in RPBE. In rev-vdW-DF2, all of them were too strong. RPBE's error is mostly that of NH₃ and two alkanes, which it binds too weakly or not at all. In rev-vdW-DF2, 7 differences between them of over 0.2 eV (0.61 on average) were 25% off, and 100% had the right sign. So rev-vdW-DF2 missed our pass mark (0.2 eV and 25%, with differences under 50% off and 85% right in sign). Trends between faces are barely tested. No measured case had a halogen, a precursor or a large ligand, or was on Mo or a compound."], "this_network": {"fragments": 58, "steps": {"with a saddle": 74, "with no saddle on their lowest proposed path": 1, "with an estimated top": 2}, "layers": 12}, "how_steps_are_given": "Each functional's list is the reaction energy and the barrier (electronic, in eV), and log10 of the rate constant per second at 200, 300 and 400 °C. All are for the bare face, and count from reactants that lie apart, so crowding changes them. A rate is the constant times each reactant's coverage, and a landing's is for one site at its dose's pressure. The bonds and the prefactor are rev-vdW-DF2's, and the prefactor goes with the electronic barrier at 300 °C. The lists of fastest steps rank only scissions, chosen transfers and desorption, and not additions or most other reverse steps, which may be faster.", "cycle": {"simulation": "rev-vdW-DF2's at 475 °C", "outcome": "self-limited growth, off the film's composition, with solid C favoured", "its last cycle's balance for each Ru atom, to two figures, without traces but with side reactions, which an endless supply of gas can make huge": "RuCp2(g) + 1.5 SiH3CH3(g) → 0.5 Ru2Si3(s) + 5.7 C2H2(g) + 3.7 H2(g)", "route": "One closed route along that cycle's net flows, for one unit of Ru2Si3. Others run beside it, so its net reaction needn't be the balance.", "net": {"reaction": "2 RuCp2(g) + 3 SiH3CH3(g) → Ru2Si3(s) + 23/2 C2H2(g) + 15/2 H2(g)", "electronic energy, and free energy at 200, 300 and 400 °C with each gas at 1 bar, in eV": {"rev-vdW-DF2": [23.57, 11.99, 9.92, 7.81], "r²SCAN+rVV10": [25.33, 13.75, 11.68, 9.58], "optB88-vdW": [23.19, 11.61, 9.54, 7.43], "RPBE": [22.27, 10.69, 8.61, 6.51]}, "agreement": "The functionals agree on the sign at 300 °C, where they differ by up to 3.07 eV, or 31% of its mean size.", "by_other_methods": {"about": "Enthalpy at 298 K, partly from measurement. The gases and the solid's free atoms are in each method, in Gaussians, with rev-vdW-DF2's vibrations. The atoms condense by their elements' measured enthalpies of sublimation (CRC Handbook, 2000), and a compound forms from its elements in rev-vdW-DF2. It has no spin–orbit coupling, whose lowering of a heavy atom would put deposition further downhill. No rate or simulation uses it. Against the tabulated enthalpies of 12 reductions of gaseous halides and oxides by H₂, the mean absolute error was 0.46 eV (20% of the mean size) in ωB97M-V, 0.55 (23%) in ωB97M(2) and 0.35 (15%) in CCSD(T). So ωB97M-V missed our pass mark (0.5 eV and 15%). On the 26 reactions by which the slabs' methods were checked, the mean absolute error was 0.72 eV (21% of the mean size) in ωB97M-V, 0.85 (25%) in ωB97M(2) and 0.32 (9.4%) in CCSD(T). On the 3 that burn ligands, the mean absolute error was 1.68 eV (2.7% of the mean size) in ωB97M-V, 1.68 (2.7%) in ωB97M(2) and 0.32 (2.1%) in CCSD(T) (on the 1 that gave a value). No scored case had Rh or Ir.", "enthalpy_at_25_°C_eV": {"CCSD(T)": 20.69, "ωB97M-V": 21.43, "ωB97M(2)": 22.38}}}, "doses": [{"dose": "RuCp2", "sum": "2 RuCp2(g) + 2 C2* + 3 Si* → Ru2Si3(s) + 6 C2H2(g) + 4 CHCHC*", "steps": [{"step": "RuCp2(g) → RuCp2*", "times": "2", "rev-vdW-DF2": [-0.57, 0.0, 3.7, 3.7, 3.6], "r²SCAN+rVV10": [-0.71, 0.0, 3.7, 3.7, 3.6], "optB88-vdW": [-0.64, 0.0, 3.7, 3.7, 3.6], "RPBE": [0.42, 0.42, -4.5, -3.5, -2.7]}, {"step": "RuCp2* → Ru(cyclo[CCHCHCHCH])(Cp)* + H*", "times": "2", "rev-vdW-DF2": [-0.98, 0.32, 9.9, 10.3, 10.6], "r²SCAN+rVV10": [-0.97, 0.37, 9.4, 9.9, 10.2], "optB88-vdW": [-0.88, 0.39, 9.1, 9.6, 10.0], "RPBE": [0.08, 0.67, 6.2, 7.2, 8.0], "bonds_at_the_saddle": "C–H 1.57 Å", "log10_prefactor": 13.1}, {"step": "Ru(cyclo[CCHCHCHCH])(Cp)* → Ru(Cp)* + cyclo[CCHCHCHCH]*", "times": "2", "rev-vdW-DF2": [0.43, 1.12, 1.3, 3.3, 4.8], "r²SCAN+rVV10": [0.37, 1.12, 1.3, 3.4, 4.8], "optB88-vdW": [0.37, 1.09, 1.6, 3.6, 5.0], "RPBE": [0.26, 0.97, 2.9, 4.7, 5.9], "bonds_at_the_saddle": "Ru–C 3.26 Å", "log10_prefactor": 13.2}, {"step": "Ru(Cp)* → Ru(cyclo[CCHCHCHCH])* + H*", "times": "2", "rev-vdW-DF2": [0.67, 1.44, -1.7, 0.7, 2.4], "r²SCAN+rVV10": [0.72, 1.54, -2.8, -0.2, 1.6], "optB88-vdW": [0.79, 1.6, -3.4, -0.7, 1.2], "RPBE": [0.98, 1.73, -4.8, -1.9, 0.2], "bonds_at_the_saddle": "C–H 1.74 Å", "log10_prefactor": 13.3}, {"step": "Ru(cyclo[CCHCHCHCH])* → Ru* + cyclo[CCHCHCHCH]*", "times": "2", "note": "Its lowest proposed path only rose, with no saddle, so the barrier is a lower bound for that path.", "rev-vdW-DF2": [1.29, 1.74, -4.7, -1.5, 0.7], "r²SCAN+rVV10": [1.18, 1.79, -5.2, -1.9, 0.4], "optB88-vdW": [1.15, 1.6, -3.2, -0.3, 1.8], "RPBE": [1.38, 1.75, -4.8, -1.6, 0.7], "log10_prefactor": 13.8}, {"step": "cyclo[CCHCHCHCH]* → CHCHCHCHC*", "times": "4", "rev-vdW-DF2": [0.21, 1.29, -0.3, 2.0, 3.7], "r²SCAN+rVV10": [0.17, 1.36, -1.0, 1.5, 3.2], "optB88-vdW": [0.01, 1.35, -0.9, 1.6, 3.3], "RPBE": [0.22, 1.38, -1.2, 1.3, 3.1], "bonds_at_the_saddle": "C–C 2.08 Å", "log10_prefactor": 13.4}, {"step": "CHCHCHCHC* → CHCHCHC* + CH*", "times": "4", "rev-vdW-DF2": [0.71, 1.14, 1.1, 3.1, 4.6], "r²SCAN+rVV10": [0.69, 1.22, 0.2, 2.4, 3.9], "optB88-vdW": [0.98, 1.41, -1.8, 0.7, 2.5], "RPBE": [1.12, 1.35, -1.2, 1.2, 2.9], "bonds_at_the_saddle": "C–C 1.98 Å", "log10_prefactor": 13.1}, {"step": "CHCHCHC* → CHCHC* + CH*", "times": "4", "rev-vdW-DF2": [0.31, 1.54, -2.5, 0.2, 2.1], "r²SCAN+rVV10": [0.36, 1.6, -3.2, -0.3, 1.7], "optB88-vdW": [0.23, 1.63, -3.5, -0.6, 1.5], "RPBE": [0.34, 1.57, -2.8, 0.0, 1.9], "bonds_at_the_saddle": "C–C 2.14 Å", "log10_prefactor": 13.7}, {"step": "CH* → C* + H*", "times": "4", "rev-vdW-DF2": [0.42, 1.08, 3.0, 4.8, 6.1], "r²SCAN+rVV10": [0.34, 1.17, 2.0, 4.0, 5.4], "optB88-vdW": [0.44, 1.0, 3.9, 5.5, 6.7], "RPBE": [0.61, 1.19, 1.8, 3.8, 5.2], "bonds_at_the_saddle": "C–H 1.75 Å", "log10_prefactor": 14.3}, {"step": "C2* + H* → CHC*", "times": "2", "rev-vdW-DF2": [-0.86, 0.71, 5.2, 6.5, 7.4], "r²SCAN+rVV10": [-0.96, 0.75, 4.8, 6.1, 7.1], "optB88-vdW": [-0.74, 0.66, 5.7, 6.9, 7.7], "RPBE": [-0.86, 0.74, 4.8, 6.2, 7.1], "bonds_at_the_saddle": "C–H 1.50 Å", "log10_prefactor": 12.7}, {"step": "CH* + C* → CHC*", "times": "4", "rev-vdW-DF2": [-0.48, 1.02, 2.3, 4.2, 5.5], "r²SCAN+rVV10": [-0.46, 1.08, 1.7, 3.7, 5.1], "optB88-vdW": [-0.44, 1.07, 1.8, 3.8, 5.2], "RPBE": [-0.8, 0.95, 3.0, 4.8, 6.0], "bonds_at_the_saddle": "C–C 1.97 Å", "log10_prefactor": 13.2}, {"step": "CHC* + H* → C2H2*", "times": "6", "rev-vdW-DF2": [-0.38, 0.8, 4.3, 5.7, 6.8], "r²SCAN+rVV10": [-0.42, 0.88, 3.4, 5.0, 6.2], "optB88-vdW": [-0.45, 0.82, 4.1, 5.6, 6.6], "RPBE": [-0.46, 0.81, 4.2, 5.7, 6.7], "bonds_at_the_saddle": "C–H 1.57 Å", "log10_prefactor": 12.8}, {"step": "C2H2* → C2H2(g)", "times": "6", "rev-vdW-DF2": [1.87, 1.87, -1.9, 1.5, 3.8], "r²SCAN+rVV10": [2.08, 2.08, -4.2, -0.4, 2.2], "optB88-vdW": [1.77, 1.77, -0.8, 2.3, 4.5], "RPBE": [1.11, 1.11, 6.2, 8.1, 9.5], "log10_prefactor": 17.9}, {"step": "Ru* → Ru(s)", "times": "2", "reaction_energy_eV": {"rev-vdW-DF2": -1.86, "r²SCAN+rVV10": -1.65, "optB88-vdW": -1.77, "RPBE": -1.63}}, {"step": "2/3 Ru(s) + Si* → 1/3 Ru2Si3(s)", "times": "3", "reaction_energy_eV": {"rev-vdW-DF2": -1.12, "r²SCAN+rVV10": -1.31, "optB88-vdW": -1.09, "RPBE": -1.26}}]}, {"dose": "SiH3CH3", "sum": "3 SiH3CH3(g) + 4 CHCHC* → 11/2 C2H2(g) + 15/2 H2(g) + 2 C2* + 3 Si*", "steps": [{"step": "SiH3CH3(g) → SiH3CH3*", "times": "3", "rev-vdW-DF2": [-1.65, 0.0, 5.1, 5.0, 5.0], "r²SCAN+rVV10": [-1.86, 0.0, 5.1, 5.0, 5.0], "optB88-vdW": [-1.47, 0.0, 5.1, 5.0, 5.0], "RPBE": [-0.89, 0.0, 5.1, 5.0, 5.0]}, {"step": "CHCHC* → CHC* + CH*", "times": "4", "rev-vdW-DF2": [0.96, 1.49, -1.6, 1.1, 2.9], "r²SCAN+rVV10": [0.94, 1.5, -1.7, 1.0, 2.9], "optB88-vdW": [1.07, 1.61, -2.8, 0.1, 2.1], "RPBE": [1.08, 1.64, -3.2, -0.2, 1.8], "bonds_at_the_saddle": "C–C 2.09 Å", "log10_prefactor": 14.2}, {"step": "SiH3CH3* → SiH2CH3* + H*, with no saddle by assumption", "times": "3", "note": "Many starts of SiH3CH3* fell apart as they relaxed on the learned potential PET-MAD, so the simulation lets it split and rejoin with no saddle, beside any path that has one. DFT didn't test that.", "reaction_energy_eV": {"rev-vdW-DF2": 0.02, "r²SCAN+rVV10": 0.06, "optB88-vdW": -0.01, "RPBE": 0.04}}, {"step": "SiH2CH3* → SiHCH3* + H*", "times": "3", "rev-vdW-DF2": [0.23, 0.56, 8.3, 9.2, 9.9], "r²SCAN+rVV10": [0.17, 0.54, 8.5, 9.4, 10.0], "optB88-vdW": [0.32, 0.68, 7.0, 8.1, 9.0], "RPBE": [0.3, 0.66, 7.2, 8.3, 9.1], "bonds_at_the_saddle": "Si–H 3.38 Å", "log10_prefactor": 14.1}, {"step": "SiHCH3* → SiCH3* + H*", "times": "3", "rev-vdW-DF2": [0.04, 0.36, 10.5, 11.1, 11.6], "r²SCAN+rVV10": [0.08, 0.45, 9.6, 10.3, 10.9], "optB88-vdW": [0.04, 0.39, 10.3, 10.9, 11.4], "RPBE": [0.04, 0.39, 10.3, 10.9, 11.4], "bonds_at_the_saddle": "Si–H 3.44 Å", "log10_prefactor": 14.3}, {"step": "SiCH3* → CH3* + Si*", "times": "3", "rev-vdW-DF2": [0.99, 1.44, -3.1, -0.5, 1.4], "r²SCAN+rVV10": [1.19, 1.65, -5.4, -2.4, -0.2], "optB88-vdW": [0.97, 1.41, -2.8, -0.2, 1.6], "RPBE": [1.68, -5.7, -2.6, -0.4], "bonds_at_the_saddle": "C–Si 2.91 Å", "log10_prefactor": 12.2}, {"step": "CH3* → CH2* + H*", "times": "3", "rev-vdW-DF2": [0.42, 0.7, 5.7, 6.7, 7.5], "r²SCAN+rVV10": [0.35, 0.63, 6.4, 7.3, 8.0], "optB88-vdW": [0.51, 0.82, 4.4, 5.6, 6.5], "RPBE": [0.71, 0.94, 3.1, 4.6, 5.6], "bonds_at_the_saddle": "C–H 1.61 Å", "log10_prefactor": 12.9}, {"step": "CH2* → CH* + H*", "times": "3", "rev-vdW-DF2": [0.05, 0.24, 11.1, 11.5, 11.7], "r²SCAN+rVV10": [0.11, 0.29, 10.6, 11.0, 11.3], "optB88-vdW": [0.05, 0.27, 10.8, 11.2, 11.5], "RPBE": [0.11, 0.28, 10.7, 11.2, 11.5], "bonds_at_the_saddle": "C–H 1.60 Å", "log10_prefactor": 13.6}, {"step": "CH* → C* + H*", "times": "11/2", "values": "as above"}, {"step": "CH* + C* → CHC*", "times": "3/2", "values": "as above"}, {"step": "CHC* + H* → C2H2*", "times": "11/2", "values": "as above"}, {"step": "C2H2* → C2H2(g)", "times": "11/2", "values": "as above"}, {"step": "2 C* → C2*", "times": "2", "note": "Its top isn't a converged saddle, but is held where a learned potential's was.", "rev-vdW-DF2": [-0.04, 0.5, 2.7, 4.3], "r²SCAN+rVV10": [0.17, 1.46, -2.1, 0.6, 2.5], "optB88-vdW": [-0.14, 1.2, 0.7, 2.9, 4.4], "RPBE": [-0.55, 1.02, 2.6, 4.4, 5.7], "log10_prefactor": 13.4}, {"step": "2 H* → H2*", "times": "15/2", "rev-vdW-DF2": [0.1, 0.2, 10.9, 11.2, 11.5], "r²SCAN+rVV10": [0.07, 0.17, 11.2, 11.5, 11.7], "optB88-vdW": [0.12, 0.24, 10.4, 10.8, 11.2], "RPBE": [0.05, 0.16, 11.3, 11.6, 11.8], "bonds_at_the_saddle": "H–H 1.32 Å", "log10_prefactor": 12.9}, {"step": "H2* → H2(g)", "times": "15/2", "rev-vdW-DF2": [0.35, 0.35, 11.5, 12.1, 12.4], "r²SCAN+rVV10": [0.48, 0.48, 10.1, 10.9, 11.4], "optB88-vdW": [0.26, 0.26, 12.5, 12.8, 13.1], "RPBE": [13.0, 13.1, 13.1], "log10_prefactor": 15.1}]}]}, "competing_reactions": {"fastest_steps_of_each_reactant_and_ligand": {"RuCp2*": [{"step": "RuCp2* → RuCp2(g)", "rev-vdW-DF2": [0.57, 0.57, 10.6, 11.5, 12.1], "r²SCAN+rVV10": [0.71, 0.71, 9.1, 10.2, 11.0], "optB88-vdW": [0.64, 0.64, 9.8, 10.8, 11.5], "RPBE": [-0.42, 0.0, 13.0, 13.1, 13.1], "log10_prefactor": 16.5}, {"step": "RuCp2* + H* → Ru(Cp)* + CpH*", "note": "Its top isn't a converged saddle, but is held where a learned potential's was.", "rev-vdW-DF2": [-1.2, 10.8, 11.0, 11.1], "r²SCAN+rVV10": [-1.22, 0.19, 10.1, 10.4, 10.7], "optB88-vdW": [-1.11, 0.08, 11.4, 11.5, 11.6], "RPBE": [-0.4, 0.08, 11.3, 11.4, 11.5], "log10_prefactor": 12.1}, {"step": "RuCp2* → Ru(cyclo[CCHCHCHCH])(Cp)* + H*", "values": "as above"}], "SiH3CH3*": [{"step": "SiH3CH3* → SiH2CH3* + H*, with no saddle by assumption", "values": "as above"}, {"step": "SiH3CH3* → SiH2CH3* + H*", "rev-vdW-DF2": [0.02, 0.36, 10.0, 10.6, 11.1], "r²SCAN+rVV10": [0.06, 0.45, 9.1, 9.9, 10.4], "optB88-vdW": [-0.01, 0.36, 10.0, 10.6, 11.1], "RPBE": [0.04, 0.4, 9.5, 10.2, 10.7], "bonds_at_the_saddle": "Si–H 3.26 Å", "log10_prefactor": 13.8}, {"step": "SiH3CH3* → SiH3CH3(g)", "rev-vdW-DF2": [1.65, 1.65, -0.8, 2.2, 4.2], "r²SCAN+rVV10": [1.86, 1.86, -3.0, 0.4, 2.7], "optB88-vdW": [1.47, 1.47, 1.2, 3.8, 5.6], "RPBE": [0.89, 0.89, 7.3, 8.9, 10.0], "log10_prefactor": 16.7}], "(Cp)*": [{"step": "(Cp)* → cyclo[CCHCHCHCH]* + H*", "rev-vdW-DF2": [0.36, 1.13, 3.2, 5.1, 6.5], "r²SCAN+rVV10": [0.33, 1.17, 2.9, 4.9, 6.2], "optB88-vdW": [0.3, 1.15, 3.1, 5.0, 6.4], "RPBE": [0.35, 1.02, 4.4, 6.1, 7.3], "bonds_at_the_saddle": "C–H 1.70 Å", "log10_prefactor": 15.1}]}, "the_precursor_alone": {"about": "One dose and purge of the precursor on the clean face at 400 °C, in rev-vdW-DF2's simulation.", "gases_given_off_less_taken_up_per_nm2": {"H2(g)": 3.0, "RuCp2(g)": -1.4, "C2H2(g)": 0.8}, "left_on_each_nm2": {"CHCHC*": 3.1, "C2*": 1.4, "CHC*": 0.11, "cyclo[CCHCHCHCH]*": 0.074}, "one_of_its_routes": "3 RuSi(s) + RuCp2(g) → Ru4Si3(s) + 2 CHCHC* + 3 H2(g) + 2 C2*", "steps": [{"step": "RuCp2(g) → RuCp2*", "values": "as above"}, {"step": "RuCp2* → Ru(cyclo[CCHCHCHCH])(Cp)* + H*", "values": "as above"}, {"step": "Ru(cyclo[CCHCHCHCH])(Cp)* → Ru(Cp)* + cyclo[CCHCHCHCH]*", "values": "as above"}, {"step": "Ru(Cp)* → Ru(cyclo[CCHCHCHCH])* + H*", "values": "as above"}, {"step": "Ru(cyclo[CCHCHCHCH])* → Ru* + cyclo[CCHCHCHCH]*", "values": "as above"}, {"step": "cyclo[CCHCHCHCH]* → CHCHCHCHC*", "times": "2", "values": "as above"}, {"step": "CHCHCHCHC* → CHCHCHC* + CH*", "times": "2", "values": "as above"}, {"step": "CHCHCHC* → CHCHC* + CH*", "times": "2", "values": "as above"}, {"step": "CH* → C* + H*", "times": "4", "values": "as above"}, {"step": "2 C* → C2*", "times": "2", "values": "as above"}, {"step": "2 H* → H2*", "times": "3", "values": "as above"}, {"step": "H2* → H2(g)", "times": "3", "values": "as above"}, {"step": "Ru* → Ru(s)", "values": "as above"}, {"step": "4 RuSi(s) → Ru4Si3(s) + Si*", "times": "3/4", "reaction_energy_eV": {"rev-vdW-DF2": 1.35, "r²SCAN+rVV10": 1.62, "optB88-vdW": 1.16, "RPBE": 1.5}}, {"step": "4/3 Ru(s) + Si* → 1/3 Ru4Si3(s)", "times": "3/4", "reaction_energy_eV": {"rev-vdW-DF2": -1.29, "r²SCAN+rVV10": -1.57, "RPBE": -1.47}}]}, "by_thermodynamics": {"about": "Each reactant's most favourable overall reaction by itself or with the film, whatever its rate, among the calculated solids and this network's gases, by rev-vdW-DF2's free energy at 300 °C.", "RuCp2": {"reaction": "RuCp2(g) → Ru(s) + 15/2 C(s) + 5/2 CH4(g)", "electronic energy, and free energy at 200, 300 and 400 °C with each gas at 1 bar, in eV": {"rev-vdW-DF2": [-4.56, -5.42, -5.58, -5.74], "r²SCAN+rVV10": [-4.64, -5.5, -5.66, -5.82], "optB88-vdW": [-4.73, -5.59, -5.76, -5.91], "RPBE": [-3.37, -4.23, -4.39, -4.54]}, "agreement": "The functionals agree on the sign at 300 °C, where they differ by up to 1.37 eV, or 26% of its mean size."}, "SiH3CH3": {"reaction": "2 RuSi(s) + SiH3CH3(g) → Ru2Si3(s) + H2(g) + CH4(g)", "electronic energy, and free energy at 200, 300 and 400 °C with each gas at 1 bar, in eV": {"rev-vdW-DF2": [-1.07, -1.46, -1.54, -1.63], "r²SCAN+rVV10": [-0.93, -1.32, -1.41, -1.49], "optB88-vdW": [-1.06, -1.45, -1.53, -1.62], "RPBE": [-0.89, -1.28, -1.36, -1.45]}, "agreement": "The functionals agree on the sign at 300 °C, where they differ by up to 0.18 eV, or 12% of its mean size."}}, "decomposition_in_the_gas": {"method": "Single points in Gaussian bases in our DFT code, on PBE0-D3(BJ) structures, for the single steps that a search with the learned potential OrbMol-v2 found likeliest. Saddles have transition-state theory's rates, and bonds that break without one a ceiling, from rejoining at every collision. The rates are for 10 Pa of the vapour in 100 Pa of N2, and are forward ones alone, so less is lost where the products rejoin. Surfaces, chains and routes of several steps aren't counted, and can be far faster. Against 5 measured rates of silanes' and aluminium alkyls' eliminations at high pressure, the rates were off by a mean factor of 18.1 in ωB97M-V, 19.8 in PBE0-D3(BJ) and 86.0 in r²SCAN-D4. As free-energy barriers, in ωB97M-V, 8 differences between them of over 0.2 eV (0.68 on average) were 29% off, and 100% had the right sign. So ωB97M-V missed our pass mark (tenfold, with differences under 50% off and 85% right in sign). No transition metal's rate was checked, nor the slowing at low pressure. These rates aren't in the simulation.", "RuCp2": {"fastest_at_400_°C": "RuCp2 → Ru(cyclo[CCHCHCHCH])Cp + H", "log10 of a ceiling on the calculated channels' forward rate per second at 200, 300 and 400 °C": {"ωB97M-V": [-35.8, -26.4, -19.7], "PBE0-D3(BJ)": [-33.4, -24.4, -18.0], "r²SCAN-D4": [-32.1, -23.3, -17.1], "ωB97M(2)": [-35.1, -25.8, -19.2], "CCSD(T)": [-34.8, -25.5, -19.0]}}, "SiH3CH3": {"fastest_at_400_°C": "SiH3CH3 → SiHCH3 + H2", "doubts": ["This molecule is one of the check's. At 915 °C and high pressure, ωB97M-V's rate for single molecules is 1.8 times too slow."], "log10 of the calculated channels' forward rate per second at 200, 300 and 400 °C": {"ωB97M-V": [-14.1, -9.2, -5.7], "PBE0-D3(BJ)": [-12.9, -8.2, -4.9], "r²SCAN-D4": [-12.6, -7.9, -4.7], "ωB97M(2)": [-15.1, -10.0, -6.4], "CCSD(T)": [-14.6, -9.5, -6.0]}}}}, "simulated_growth": {"about": "Simulated every 25 °C. Growth is the metal's atoms a nm² in the last cycle, and counts from 0.15. It's unlimited, as in chemical vapour deposition, if it's over 30 or if a dose of the precursor by itself still deposits over a quarter as much after 200 to 1,900 s of it, on the shared steps, which lack any traps or routes that this cycle's add. That deposit may then still be changing, by tenfold or more. What one reactant deposits otherwise is named at about that share, and etching is a net loss of the metal. Such rates assume an endless supply of gas. Self-limited growth needn't be saturated, since the cycle may clear the residues that stop a reactant by itself. A window is where growth is self-limited, the metal's share of the deposit is within 9 at.% of the film's, the precursor doesn't go on depositing with its residues, and no foreign solid is named. One is named only if it's favoured at the end of every dose (in unlimited growth, of the precursor's), among the elements and the incomplete set of compounds, nearly all binary, that were calculated. The face also has to hold over one atom a nm² of each of its foreign elements, even if only in whole ligands, so a solid may be favoured within a window too. Of several, the one that gains most for each of its atoms is named, though another may be more stable. All four functionals put every checked deposition from a halide, a carbonyl or RuO4 too far uphill, by about half of its enthalpy's mean size, so a lack of growth, or etching, may be false even where they agree.", "doubt": "Any metal from the precursor by itself grows at this compound face's rates, though it would soon cover the face, so such growth may be false. The precursor's carbon has no sink in the model's main runs, so any that stays shuts the face, and limits the growth by assumption. A lack of deposition by the precursor alone, or a window's upper end, is therefore no sign that it's stable. In the other limit, if its carbon can also become graphite with no barrier, which may be too easy, the precursor alone first goes on depositing at 350 °C in rev-vdW-DF2. Only bare C atoms and chains become graphite, so any other fragments can jam the face, and delay that by over 100 K.", "rev-vdW-DF2": {"outcomes": {"50 to 450 °C": "no growth of RuSi, with solid C favoured", "475 to 575 °C": "self-limited growth, off the film's composition, with solid C favoured", "600 to 650 °C": "no growth of RuSi, with solid C favoured"}, "°C": [100, 150, 200, 250, 300, 350, 400], "Ru in a cycle": [0, 0, 0, 0, 0, 0.016, 0], "Si in a cycle": [0.012, 0, 0, 0, 0, 0.024, 0], "Ru from the precursor alone, with no sink for its carbon": [0, 0, 0, 0, 0.0097, 0, 0], "Ru from the precursor alone, if its residues can form solids, and its carbon graphite, with no barrier": [0, 0, 0, 0, 0.012, 0.63, 2.7], "C left in broken ligands by its first dose": [9.4, 9.4, 9.4, 9.4, 9.6, 10, 13], "at_400_°C_where_the_cycles_give_no_growth": {"left_on_each_nm2": {"Si*": 14, "CHCHC*": 3.6, "cyclo[CCHCHCHCH]*": 1.1, "C2*": 0.34}}}, "r²SCAN+rVV10": {"outcomes": {"50 to 425 °C": "no growth of RuSi, with solid C favoured", "450 °C": "self-limited growth, off the film's composition, with solid C favoured", "475 to 525 °C": "self-limited growth, off the film's composition, with solid C favoured; the precursor by itself deposits more if its residues can form RuC (which is unstable to its elements at 300 °C, and so stands for an impure film)", "550 to 650 °C": "self-limited growth, off the film's composition, with solid C favoured"}, "°C": [100, 150, 200, 250, 300, 350, 400], "Ru in a cycle": [0, 0, 0, 0, 0, 0, 0], "Si in a cycle": [0, 0.015, 0, 0, 0, 0, 0], "Ru from the precursor alone, with no sink for its carbon": [0, 0, 0, 0, 0, 0.025, 0], "Ru from the precursor alone, if its residues can form solids, and its carbon graphite, with no barrier": [0, 0, 0, 0, 0, 0.071, 1.9], "C left in broken ligands by its first dose": [9.1, 9.4, 9.4, 9.4, 9.5, 9.7, 12], "at_400_°C_where_the_cycles_give_no_growth": {"left_on_each_nm2": {"Si*": 15, "CHCHC*": 2.5, "cyclo[CCHCHCHCH]*": 2.0, "CHCHCHCHC*": 0.12}}}, "optB88-vdW": {"outcomes": {"50 to 125 °C": "no growth of RuSi, with solid C favoured", "150 to 300 °C": "no growth of RuSi, with solid SiC favoured", "325 to 650 °C": "no growth of RuSi, with solid C favoured"}, "°C": [100, 150, 200, 250, 300, 350, 400], "Ru in a cycle": [0, 0, 0, 0, 0, 0, 0], "Si in a cycle": [0.013, 0, 0, 0, 0, 0, 0], "Ru from the precursor alone, with no sink for its carbon": [0, 0, 0, 0, 0.0057, 0.0062, 0], "Ru from the precursor alone, if its residues can form solids, and its carbon graphite, with no barrier": [0, 0, 0, 0, 0.0072, 0.2, 1.9], "C left in broken ligands by its first dose": [9.2, 9.4, 9.4, 9.6, 11, 12], "at_400_°C_where_the_cycles_give_no_growth": {"left_on_each_nm2": {"Si*": 14, "CHCHC*": 3.2, "C2*": 0.91, "CHCHCHCHC*": 0.56}}}, "RPBE": {"outcomes": {"50 to 400 °C": "no growth of RuSi, with solid C favoured", "425 to 650 °C": "no growth of RuSi"}, "°C": [100, 150, 200, 250, 300, 350, 400], "Ru in a cycle": [0, 0, 0, 0, 0, 0, 0], "Si in a cycle": [0, 0, 0, 0, 0, 0, 0], "Ru from the precursor alone, with no sink for its carbon": [0, 0, 0, 0, 0, 0, 0], "Ru from the precursor alone, if its residues can form solids, and its carbon graphite, with no barrier": [0, 0, 0, 0, 0, 0, 0], "C left in broken ligands by its first dose": [0, 0, 0, 0, 0, 0, 0], "at_400_°C_where_the_cycles_give_no_growth": {"left_on_each_nm2": {"Si*": 14, "C2*": 0.54}}}, "rev-vdW-DF2, if every adsorbate crowds every other": {"50 °C": "no growth of RuSi", "75 to 325 °C": "no growth of RuSi, with solid C favoured", "350 to 425 °C": "no growth of RuSi", "450 °C": "no growth of RuSi; the precursor by itself deposits more if its residues can form RuC (which is unstable to its elements at 300 °C, and so stands for an impure film)", "475 °C": "no growth of RuSi", "500 to 650 °C": "no growth of RuSi; the precursor by itself deposits more if its residues can form RuC (which is unstable to its elements at 300 °C, and so stands for an impure film)"}}, "one_simulated_cycle": {"about": "Cycle 45 of rev-vdW-DF2's simulation at 475 °C, on each nm². Only the largest amounts are given.", "doses": [{"dose": "RuCp2", "gases_given_off_less_taken_up": {"C2H2(g)": 0.28, "RuCp2(g)": -0.17, "H2(g)": 0.095}, "left_after_its_purge": {"Si*": 14, "C2*": 4.0, "CHCHC*": 0.45}, "change_in_solids": {"Ru2Si3(s)": 0.083}}, {"dose": "SiH3CH3", "gases_given_off_less_taken_up": {"C2H2(g)": 0.67, "H2(g)": 0.52, "SiH3CH3(g)": -0.25}, "left_after_its_purge": {"Si*": 14, "C2*": 4.1}, "change_in_solids": {}}]}, "simulated_window_up_to_400_°C": {"rev-vdW-DF2": "none", "r²SCAN+rVV10": "none", "optB88-vdW": "none", "RPBE": "none", "agreement": "No functional has one.", "rev-vdW-DF2, if every adsorbate crowds every other": "none"}}